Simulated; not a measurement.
{"formula": "Ca4AgAu3", "space_group": "I4/mmm", "property": "Mössbauer parameters", "of": {"nucleus": "197Au"}, "method": {"name": "r²SCAN", "program": "dft", "known_error": "Those of linear gold(I) were 11 to 38% too small, and those of square-planar gold(III) up to 1.9 mm/s off, most of all where the measured one is near zero."}, "notes": ["Spin–orbit coupling is left out, which can move the gradients at and beside Au. In our tests it moved some heavy elements' by next to nothing, and Bi's in Bi₂Se₃ by over half.", "The line was fitted to shifts from −1.47 to +2.45 mm/s, so one outside that range may be further off."], "caution": "Some of these results are doubtful; see the notes after them.", "structure": {"cell": {"a": 5.118, "c": 14.5}, "sites": [["Ca", "8g", 0, 0.5, 0.1272], ["Ag", "2a", 0, 0, 0], ["Au", "2b", 0, 0, 0.5], ["Au", "4e", 0, 0, 0.2463]], "relaxed_in": "r²SCAN", "starting_structure": "a calculated one from the Alexandria database"}, "values": {"sites": {"Au1": {"isomer_shift_mm_per_s": null, "quadrupole_splitting_mm_per_s": 0.16, "Vzz_1e21_V_per_m2": 1.54, "asymmetry": 0, "Vzz_axis": "along c"}, "Au2": {"isomer_shift_mm_per_s": null, "quadrupole_splitting_mm_per_s": -0.05, "Vzz_1e21_V_per_m2": -0.45, "asymmetry": 0, "Vzz_axis": "along c"}}}, "ground_state": {"method": "r²SCAN", "program": "dft", "energy_above_hull_meV_per_atom": 35, "magnetic_order": "none"}, "notes_on_the_results": {"notes": ["The parameters are for atoms at rest. Velocities are for the γ ray of 77.3 keV. The splitting has the sign of eQVzz, for the ground level's tabulated quadrupole moment Q of +547 mb (Stone, IAEA, INDC(NDS)-0833, 2021). A site's number counts its element's sites in the structure's order.", "At Au1 the isomer shift comes out as +6.29 mm/s.", "At Au1, a coarser mesh of k-points changes the quadrupole splitting by 0.01 mm/s.", "At Au2 the isomer shift comes out as +6.56 mm/s.", "At Au2, a coarser mesh of k-points changes the quadrupole splitting by 0.01 mm/s.", "By Löwdin's projections in the DFT code, Au1's d orbitals hold 9.71 electrons, and dxy + dx²−y² − (dxz + dyz)/2 − dz² is 0.00, with z along the axis of Vzz; Au2's d orbitals hold 9.70 electrons, and dxy + dx²−y² − (dxz + dyz)/2 − dz² is 0.00, with z along the axis of Vzz. These counts move charge from anions to cations, so they compare only between sites with like neighbours, and to about 0.03 electron. A positive imbalance makes Vzz more positive, but uneven p orbitals, which aren't counted, often outweigh it.", "The isomer shift is against a source in Pt, from the density at the nucleus by a straight line that is fitted to the measured shifts of 12 sites. It misses those by nearly a fifth of their range, so the shift isn't given as a value.", "The remaining notes are on the crystal's structure and ground state.", "Another structure of this formula, one from Alexandria in space group Pmm2, lies 31 meV per atom below the crystal."]}, "run_times": {"this_property": ["r²SCAN single point with electric field gradients (8 atoms, 2,048 k-points): 24 s on 4 vCPUs (AMD EPYC).", "r²SCAN single point with electric field gradients on a coarser k-mesh as a check (8 atoms, 972 k-points): 59 s on 4 vCPUs (Intel Xeon).", "r²SCAN single point (8 atoms, 512 k-points): 21 s on 4 vCPUs (Intel Xeon).", "Together these used 6.9 vCPU-minutes."]}}